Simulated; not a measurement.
{"formula": "Na3AlAs2", "space_group": "Ibam", "property": "Seebeck coefficient against doping and temperature", "of": {"carriers": "electrons"}, "method": {"name": "Boltzmann equation at a constant relaxation time, on r²SCAN's bands with spin–orbit coupling", "program": "The DFT code and BoltzTraP2 26.3.1", "known_error": "In our only tests with gaps over 1 eV in r²SCAN, on three oxides and TiCoSb, whose gaps reach 2.2 eV, it fell short of all 14 measured coefficients, typically by a third."}, "notes": ["BoltzTraP2 interpolated the bands from 308 k-points that symmetry leaves distinct, and misses further points near the edges by about 2 meV.", "Each mass is that of one parabolic band with as many electrons and the same conductivity or Seebeck coefficient.", "The values without an axis are for grains of all orientations side by side.", "While one sign of carrier conducts, the coefficient depends on how the relaxation time changes with energy, and not on its length. The second set of values has scattering in proportion to the density of states, which in doped crystals missed measurements by more, nearly always falling short, and sometimes had the wrong sign.", "Doping only moves the Fermi level in the static crystal's bands, which is crude at 10²¹ per cm³. Phonon drag and polarons are left out, and whether the crystal can be so doped or so heated isn't calculated.", "The remaining notes are on the crystal's structure and ground state.", "The gap in r²SCAN is typically 20 to 30% too narrow, by our tests."], "caution": "Some of these results are doubtful; see the notes after them.", "values": {"net_doping_per_cm3": [1e+18, 1e+19, 1e+20, 1e+21], "seebeck_coefficient_microvolt_per_K": {"300 K": [-278, -116, -75, null], "600 K": [-412, -236, -136, null], "900 K": [-524, -336, -191, -87]}, "seebeck_coefficient_with_scattering_by_density_of_states_microvolt_per_K": {"300 K": [-224, -64, 19, null], "600 K": [-313, -127, 2, null], "900 K": [-385, -193, -39, -3]}, "seebeck_coefficient_by_axis_microvolt_per_K": {"a": {"300 K": [-279, -116, -72, null], "600 K": [-409, -232, -129, null], "900 K": [-516, -327, -182, -79]}, "b": {"300 K": [-277, -114, -75, null], "600 K": [-410, -234, -136, null], "900 K": [-522, -334, -191, -80]}, "c": {"300 K": [-278, -116, -78, null], "600 K": [-415, -240, -141, null], "900 K": [-531, -343, -199, -97]}}, "conductivity_over_relaxation_time_1e18_per_ohm_m_s": {"300 K": [0.15, 1.4, 8.9, null], "600 K": [0.12, 1.1, 8.3, null], "900 K": [0.094, 0.91, 7.4, 49]}, "conductivity_over_relaxation_time_by_axis_1e18_per_ohm_m_s": {"a": {"300 K": [0.16, 1.5, 9.3, null], "600 K": [0.13, 1.2, 8.6, null], "900 K": [0.098, 0.94, 7.5, 44]}, "b": {"300 K": [0.11, 1.0, 6.5, null], "600 K": [0.091, 0.84, 6.0, null], "900 K": [0.069, 0.67, 5.4, 35]}, "c": {"300 K": [0.18, 1.6, 11, null], "600 K": [0.15, 1.4, 10, null], "900 K": [0.12, 1.1, 9.4, 66]}}, "undoped_seebeck_coefficient_microvolt_per_K": {"900 K": -632}, "undoped_seebeck_coefficient_with_scattering_by_density_of_states_microvolt_per_K": {"900 K": -778}, "undoped_seebeck_coefficient_by_axis_microvolt_per_K": {"a": {"900 K": -776}, "b": {"900 K": -770}, "c": {"900 K": -461}}, "undoped_conductivity_over_relaxation_time_1e18_per_ohm_m_s": {"900 K": 0.0011}, "undoped_conductivity_over_relaxation_time_by_axis_1e18_per_ohm_m_s": {"a": {"900 K": 0.001}, "b": {"900 K": 0.00073}, "c": {"900 K": 0.0015}}, "undoped_carriers_of_each_sign_per_cm3": {"900 K": 9800000000000000.0}, "fermi_level_above_the_conduction_band_bottom_eV": {"300 K": [-0.01, 0.08, 0.24, null], "600 K": [-0.1, 0.03, 0.21, null], "900 K": [-0.23, -0.05, 0.16, 0.48]}, "conductivity_mass_in_electron_masses": {"300 K": [0.19, 0.2, 0.32, null], "600 K": [0.23, 0.25, 0.34, null], "900 K": [0.3, 0.31, 0.38, 0.58]}, "seebeck_mass_in_electron_masses": {"300 K": [0.18, 0.2, 0.56, null], "600 K": [0.26, 0.3, 0.57, null], "900 K": [0.42, 0.45, 0.64, 1.0]}, "highest_power_factor_over_relaxation_time_1e10_W_per_m_K2_s": {"300 K": 5.4, "600 K": 19, "900 K": 38}, "doping_at_that_power_factor_per_cm3": {"300 K": 2e+20, "600 K": 5e+20, "900 K": 6e+20}, "seebeck_coefficient_at_that_power_factor_microvolt_per_K": {"300 K": -62, "600 K": -77, "900 K": -105}, "with_a_coefficient_of_at_least_100_microvolt_per_K": {"highest_power_factor_over_relaxation_time_1e10_W_per_m_K2_s": {"300 K": 1.9, "600 K": 19}, "doping_at_that_power_factor_per_cm3": {"300 K": 1e+19, "600 K": 3e+20}, "seebeck_coefficient_at_that_power_factor_microvolt_per_K": {"300 K": -100, "600 K": -100}}, "gap_of_these_bands_eV": 1.5}, "structure": {"cell": {"a": 6.903, "b": 13.597, "c": 6.158}, "sites": [["Na", "4a", 0, 0, 0.25], ["Na", "8j", 0.1899, 0.3114, 0], ["Al", "4b", 0.5, 0, 0.25], ["As", "8j", 0.2018, 0.6037, 0]], "relaxed_in": "r²SCAN", "starting_structure": "a calculated one from the Materials Project"}, "ground_state": {"method": "r²SCAN", "program": "dft", "energy_above_hull_meV_per_atom": 0, "magnetic_order": "none"}, "notes_on_the_results": {"notes": ["The bands have a gap of 1.50 eV, against a gap of 1.50 eV without spin–orbit coupling.", "Within 0.3 eV of their bottom, the conduction bands have minima at Γ (one valley) and at a point near k = (0, 1, 0.25) (2 valleys, 0.19 eV higher). Here k is in the reciprocal axes of the conventional cell. Valleys with a barrier of under 15 meV between them count as one.", "The undoped values hang on the gap, and the coefficient above all on the assumption that electrons and holes have the same relaxation time. At 900 K they hold only for a perfect crystal, since a real one's defects can outnumber so few carriers. At 900 K the coefficient can be tens of μV/K off, since the sums count no state over 18 kT from the Fermi level. At 300 and 600 K the gap is too wide for the sums to give them.", "A null Seebeck coefficient at one doping is where the Fermi level would lie over 0.5 eV beyond the gap, which wasn't calculated.", "The highest power factor is sought among the dopings of 10¹⁷ to 10²¹ per cm³ that give the coefficient the carriers' own sign, and leave the Fermi level within 0.5 eV of the gap. At 300 and 600 K its coefficient is under 100 μV/K in size, so the carriers' own conduction of heat would leave a poor thermoelectric."]}, "run_times": {"this_property": ["r²SCAN+SOC single point with band energies, 4 runs (12 atoms, 32 k-points): from 9 s (bands at 21 k-points) to 42 s (bands at 153 k-points) on 16 vCPUs (AMD EPYC), summing to 1.7 min.", "BoltzTraP2, band interpolation and Boltzmann transport (12 atoms, 10 bands, 308 irreducible k-points): 8 s on 4 vCPUs (AMD EPYC).", "BoltzTraP2, band interpolation and search for valleys (12 atoms, 10 bands, 308 irreducible k-points): 6 s on 4 vCPUs (AMD EPYC).", "Together these used 28 vCPU-minutes."]}}